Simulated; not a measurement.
{"formula": "Ba4CaZr5O15", "space_group": "P4/mmm", "property": "orbital make-up of the electronic states", "method": {"name": "r²SCAN, with Löwdin's projections of the states", "program": "our DFT code", "known_error": "In our tests on 61 crystals, our DFT code and VASP agreed within 0.05 eV on a centre and 1 point on a share nine times in ten, but another choice of orbitals often changes a share by 10 to 60% of itself, and typically moves a centre by 0.1 eV, or by 0.3 for an early metal's d and 0.7 for a metal's p."}, "notes": ["Our DFT code projects the states on free atoms' orbitals, made orthogonal by Löwdin's method, and our own script averages over energy, so counts and shares are approximate.", "A shell's centre is the mean energy of the middle 80% of its filled states, over all its element's atoms, and its marks are the means around their 10% and 90% points. Its count includes its share of the bonds, so a formally empty shell has one too.", "What a shell has below the lowest energy that is counted, as in the 2s bands of N, O and F, is left out, so its count can be short.", "Energies are from the valence-band top, and states are counted down to −12 eV, or −17 for Ba 5p. A shell may have gaps between its marks, so its centre is a mean and needn't be a level. Weight in a distant band can pull a mark far out, and the centre too.", "The shares of the highest filled and the lowest empty state are means over any states that are degenerate with them. Those within 0.3 eV can differ, since a flatter band nearby can outweigh that state.", "The rest of the states lies in shells that aren't named, such as most elements' outer s, or in no orbital, as between the atoms. Most metals' empty p shells aren't projected on, so their neighbours' counts and shares take in part of that weight.", "The empty d shells of Ba and Ca are projected on for the shares, and not for the counts.", "The d shells of Ba and Ca are wide enough to take in part of the neighbours' states, so their weight in the filled states can be too high.", "These states are calculated without spin–orbit coupling, which would split Ba 5p.", "The remaining notes are on the crystal's structure and ground state.", "The gap in r²SCAN is typically 20 to 30% too narrow, by our tests."], "caution": "The crystal's structure or ground state is in some doubt; see the notes after the results.", "structure": {"cell": {"a": 4.187, "c": 20.93}, "sites": [["Ba", "2g", 0, 0, 0.1975], ["Ba", "2g", 0, 0, 0.3993], ["Ca", "1a", 0, 0, 0], ["Zr", "1d", 0.5, 0.5, 0.5], ["Zr", "2h", 0.5, 0.5, 0.0968], ["Zr", "2h", 0.5, 0.5, 0.2986], ["O", "1c", 0.5, 0.5, 0], ["O", "2e", 0, 0.5, 0.5], ["O", "2h", 0.5, 0.5, 0.1981], ["O", "2h", 0.5, 0.5, 0.3993], ["O", "4i", 0, 0.5, 0.0946], ["O", "4i", 0, 0.5, 0.2984]], "relaxed_in": "r²SCAN", "starting_structure": "a calculated one from the Materials Project"}, "values": {"filled_shells": {"Ba 5p": {"electrons_per_atom": 5.9, "centre_eV": -10.75, "lower_mark_eV": -11.0, "upper_mark_eV": -10.0}, "Zr 4d": {"electrons_per_atom": 1.8, "centre_eV": -2.84, "lower_mark_eV": -4.0, "upper_mark_eV": -1.7}, "O 2p": {"electrons_per_atom": 5.1, "centre_eV": -1.76, "lower_mark_eV": -3.4, "upper_mark_eV": -0.5}}, "shares_within_0.3_eV_of_the_valence_band_top_percent": {"O 2p": 97, "Ba 5d": 1, "the rest": 1}, "shares_within_0.3_eV_of_the_conduction_band_bottom_percent": {"Zr 4d": 85, "Ba 5d": 11, "O 2p": 2, "Ca 3d": 2, "the rest": 1}, "shares_of_the_highest_filled_state_percent": {"O 2p": 99, "Ba 5d": 1, "the rest": 1}, "shares_of_the_lowest_empty_state_percent": {"Zr 4d": 86, "Ba 5d": 12, "Ca 3d": 1}}, "ground_state": {"method": "r²SCAN", "program": "our DFT code", "energy_above_hull_meV_per_atom": 40, "magnetic_order": "none"}, "notes_on_the_results": {"notes": ["The highest energy at which Ba 5p holds most of the states is −10.52 eV, and the next band begins 6.60 eV above that.", "The remaining notes are on the crystal's structure and ground state.", "Another structure of this formula, one from the Materials Project in space group I-42m, lies 11 meV per atom below the crystal."]}, "run_times": {"this_property": ["Our DFT code, r²SCAN single point with density of states, 2 runs (25 atoms, 108 k-points, 507-point k-mesh for the density of states): 20 to 38 s each on 16 vCPUs.", "Of these, the runs added for the analysis of the shells (methods run: r²SCAN) used 5.3 vCPU-minutes.", "Of these, the runs added for the analysis of the band edges (methods run: r²SCAN) used 10 vCPU-minutes.", "A calculation may also rest on runs that weren't added for it."]}}